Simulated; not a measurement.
{"formula": "YbF3", "space_group": "Pnma", "property": "band gap and magnetic moments under pressure", "method": {"name": "r²SCAN, from cells of slightly less and more volume with the shape and atoms relaxed, at 0 K", "program": "dft", "known_error": "In our tests of r²SCAN on nine mostly stiff crystals without moments, the gap's dE/d ln V was on average 1.0 eV from the measured one and its dE/dP 7 meV per GPa, though a soft crystal's error per GPa can be many times that, and those tests say nothing of a magnet's slopes."}, "notes": ["The slopes leave out spin–orbit coupling, which can change them.", "The remaining notes are on the crystal's structure and ground state.", "r²SCAN binds trivalent Yb too weakly, by about 0.6 eV for each Yb atom beyond its usual error, and divalent YbCl₂ by 0.4, in our tests against measurement. It also puts Yb's filled 4f levels too high, which narrows the gap of a compound of divalent Yb or closes it.", "Beside the open 4f shell of trivalent Ce, Eu or Yb, the gap in r²SCAN usually opens at the 4f levels, and was 4 to 8 times too narrow in our tests on five oxides.", "With spin–orbit coupling a gap in r²SCAN is usually too narrow, so it needn't be nearer the real one than the gap without.", "r²SCAN can choose the wrong magnetic order, or give one to a crystal that really has none."], "caution": "Some of these results are doubtful; see the notes after them.", "values": {"gap_slope_with_pressure_meV_per_GPa": null, "gap_slope_with_log_volume_eV": null, "least_direct_gap_slope_with_log_volume_eV": null, "log_moment_slope_with_log_volume": null, "hydrostatic_bulk_modulus_GPa": null}, "structure": {"cell": {"a": 6.062, "b": 6.785, "c": 4.598}, "sites": [["Yb", "4c", 0.1337, 0.25, 0.0445], ["F", "4c", 0.4697, 0.25, 0.8806], ["F", "8d", 0.1639, 0.5632, 0.8544]], "relaxed_in": "r²SCAN", "starting_structure": "a measured one from the Crystallography Open Database"}, "ground_state": {"method": "r²SCAN", "program": "dft", "energy_above_hull_meV_per_atom": 0, "band_gap_eV": 1.07, "band_gap_with_spin_orbit_eV": 0.75, "magnetic_order": "ferromagnetic"}, "notes_on_the_results": {"notes": ["Under pressure the cell's shape doesn't follow smoothly, so the numbers that follow may be far off, and don't count as results. With 2% less and more volume (steps of 0.02 in ln V), and the shape and atoms relaxed, in the same magnetic order, the pressure changes by +3.65 and −2.18 GPa, which is a bulk modulus of 146 GPa. Each 1% of volume changes a by 0.50%, b by −0.47% and c by 0.96%. The r²SCAN gap changes by 0 meV when squeezed and by +21 meV when stretched. Those make no single slope. The squeezed side alone gives a dE/d ln V of −0.01 eV and the stretched side 1.06, and neither counts as a result. The least direct gap changes by 0 meV when squeezed and by +25 meV when stretched. Those make no single slope. The squeezed side alone gives a dE/d ln V of −0.01 eV and the stretched side 1.25, and neither counts as a result. The integral of the spin density's size, which is 0.26 μB per atom, changes by 0.00% when squeezed and by −0.10% when stretched, so d ln m/d ln V is −0.03. The net moment doesn't change.", "Its elastic constants didn't settle whether the structure is mechanically stable, and these results are for it with its symmetry kept."]}, "run_times": {"this_property": ["r²SCAN relaxation in a fixed cell, 8 runs (16 atoms, 192 k-points, spin-polarised): from 71 s (3 steps) to 7.4 min (5 steps) on 16 vCPUs (AMD EPYC), summing to 28 min.", "r²SCAN single point with band energies, 3 runs (16 atoms, 192 k-points, spin-polarised): from 56 s (bands at 39 k-points) to 2.6 min (bands at 57 k-points) on 16 vCPUs (AMD EPYC), summing to 5.8 min.", "Together these used 9.1 vCPU-hours."]}}